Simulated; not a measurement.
{"series": "Al0.75Sc0.25N with 3 Zr on cation sites and 1 cation vacancy, in a cell of 48 formula units, as a film", "what_changes": "the strain", "about": "These values are gathered from the members' own records, and the series may have further members that aren't given here. A pair of members is compared in the methods that have both. The methods disagree on it if two put it in opposite orders, each by more than any stated margin, and it's otherwise too close to tell if one is within that margin. Signs are counted likewise. A percentage is null where the mean size is within the margin. Agreement between methods doesn't show that they're right.", "quantities": [{"quantity": "the wurtzite phase's gap, in eV", "methods_and_checks": ["DFT, from structures that the learned potential PET-MAD proposed. Each semilocal functional has its own relaxations, and any other method is a single point on those of r²SCAN+rVV10. A film is a bulk cell, strained from its own composition's stress-free wurtzite phase. The gap counts a defect's level. The nearest checks against measurements follow. The HSE06 gap, against AlScN, AlBN, AlYN and ZnMgO films: 12% off on 13 values (mark 10%); the changes are 39% off; 7 of 8 go the right way. This missed our marks."], "members": [{"member": "-3%", "r²SCAN+rVV10": 2.63, "r²SCAN": 2.63, "PBEsol": 2.3, "LDA": 2.31, "HSE06": 3.43}, {"member": "-2%", "r²SCAN+rVV10": 2.72, "r²SCAN": 2.73, "PBEsol": 2.38, "LDA": 2.39, "HSE06": 3.53}, {"member": "-1%", "r²SCAN+rVV10": 2.78, "r²SCAN": 2.79, "PBEsol": 2.42, "LDA": 2.4, "HSE06": 3.59}, {"member": "0%", "r²SCAN+rVV10": 2.77, "r²SCAN": 2.79, "PBEsol": 2.4, "LDA": 2.37, "HSE06": 3.59}, {"member": "1%", "r²SCAN+rVV10": 2.75, "r²SCAN": 2.76, "PBEsol": 2.37, "LDA": 2.33, "HSE06": 3.57}, {"member": "2%", "r²SCAN+rVV10": 2.72, "r²SCAN": 2.73, "PBEsol": 2.34, "LDA": 2.31, "HSE06": 3.54}, {"member": "3%", "r²SCAN+rVV10": 2.71, "r²SCAN": 2.71, "PBEsol": 2.16, "LDA": 2.09, "HSE06": 3.53}], "agreement": {"margin": 0.03, "all methods": {"on_each_member's_sign": {"agree": 7, "disagree": 0}, "on_each_pair's_order": {"agree": 8, "disagree": 2, "too_close_to_tell": 11}}, "r²SCAN against r²SCAN+rVV10": {"on_each_member's_sign": {"agree": 7, "disagree": 0}, "on_each_pair's_order": {"agree": 13, "disagree": 0, "too_close_to_tell": 8}, "mean_difference": 0.00857, "mean_absolute_difference_as_percent_of_the_mean_size": 0.3, "mean_absolute_difference_in_changes_between_members_as_percent_of_their_mean_size": 13.3}, "PBEsol against r²SCAN+rVV10": {"on_each_member's_sign": {"agree": 7, "disagree": 0}, "on_each_pair's_order": {"agree": 11, "disagree": 1, "too_close_to_tell": 9}, "mean_difference": -0.387, "mean_absolute_difference_as_percent_of_the_mean_size": 14.2, "mean_absolute_difference_in_changes_between_members_as_percent_of_their_mean_size": 126.7}, "LDA against r²SCAN+rVV10": {"on_each_member's_sign": {"agree": 7, "disagree": 0}, "on_each_pair's_order": {"agree": 8, "disagree": 1, "too_close_to_tell": 12}, "mean_difference": -0.411, "mean_absolute_difference_as_percent_of_the_mean_size": 15.1, "mean_absolute_difference_in_changes_between_members_as_percent_of_their_mean_size": 185.0}, "HSE06 against r²SCAN+rVV10": {"on_each_member's_sign": {"agree": 7, "disagree": 0}, "on_each_pair's_order": {"agree": 13, "disagree": 0, "too_close_to_tell": 8}, "mean_difference": 0.814, "mean_absolute_difference_as_percent_of_the_mean_size": 29.9, "mean_absolute_difference_in_changes_between_members_as_percent_of_their_mean_size": 15.0}}}, {"quantity": "the barrier to uniform reversal by the layered hexagonal structure, in meV per formula unit", "methods_and_checks": ["DFT, from structures that the learned potential PET-MAD proposed. Each semilocal functional has its own relaxations, and any other method is a single point on those of r²SCAN+rVV10. A film is a bulk cell, strained from its own composition's stress-free wurtzite phase. A barrier is its top over the starting state, so it leaves out the larger climb from any lower structure on the way. Barriers have no measured values. The nearest checks against measurements follow, for r²SCAN+rVV10. The steepest slope of a uniform reversal's energy against its polarisation, in stress-free cells, against alloy films' coercive fields: 4.0 times as large on 9 values (mark 50%). This missed our marks. In clamped AlScN it's 6 times. Films switch by nuclei and moving walls. That slope's relative changes, against those of coercive fields: the changes are 39% off; 12 of 14 go the right way. This met our marks."], "members": [{"member": "-3%", "r²SCAN+rVV10": 391.1, "r²SCAN": 395.7, "PBEsol": 344.4, "LDA": 347.6, "HSE06": 384.1}, {"member": "-2%", "r²SCAN+rVV10": 322.9, "r²SCAN": 329.6, "PBEsol": 276.5, "LDA": 277.4, "HSE06": 317.0}, {"member": "-1%", "r²SCAN+rVV10": 259.9, "r²SCAN": 267.7, "PBEsol": 215.2, "LDA": 213.8, "HSE06": 255.2}, {"member": "0%", "r²SCAN+rVV10": 202.5, "r²SCAN": 211.2, "PBEsol": 160.1, "LDA": 156.8, "HSE06": 198.9}, {"member": "1%", "r²SCAN+rVV10": 150.5, "r²SCAN": 159.7, "PBEsol": 111.1, "LDA": 106.3, "HSE06": 147.8}, {"member": "2%", "note": "Its own record lists a doubt. In PBEsol, the reversed state of the route by the layered hexagonal structure had 1 of its 24 columns turn back. In LDA, the reversed state of the route by the layered hexagonal structure had 1 of its 24 columns turn back.", "r²SCAN+rVV10": 103.5, "r²SCAN": 112.9, "HSE06": 101.7}, {"member": "3%", "note": "No value, as the reversed state had 1 of its 24 columns turn back."}], "agreement": {"margin": 2.0, "all methods": {"on_each_member's_sign": {"agree": 6, "disagree": 0}, "on_each_pair's_order": {"agree": 15, "disagree": 0}}, "r²SCAN against r²SCAN+rVV10": {"on_each_member's_sign": {"agree": 6, "disagree": 0}, "on_each_pair's_order": {"agree": 15, "disagree": 0}, "mean_difference": 7.73, "mean_absolute_difference_as_percent_of_the_mean_size": 3.2, "mean_absolute_difference_in_changes_between_members_as_percent_of_their_mean_size": 1.6}, "HSE06 against r²SCAN+rVV10": {"on_each_member's_sign": {"agree": 6, "disagree": 0}, "on_each_pair's_order": {"agree": 15, "disagree": 0}, "mean_difference": -4.28, "mean_absolute_difference_as_percent_of_the_mean_size": 1.8, "mean_absolute_difference_in_changes_between_members_as_percent_of_their_mean_size": 1.8}, "PBEsol against r²SCAN+rVV10": {"on_each_member's_sign": {"agree": 5, "disagree": 0}, "on_each_pair's_order": {"agree": 10, "disagree": 0}, "mean_difference": -43.9, "mean_absolute_difference_as_percent_of_the_mean_size": 16.5, "mean_absolute_difference_in_changes_between_members_as_percent_of_their_mean_size": 3.1}, "LDA against r²SCAN+rVV10": {"on_each_member's_sign": {"agree": 5, "disagree": 0}, "on_each_pair's_order": {"agree": 10, "disagree": 0}, "mean_difference": -45.0, "mean_absolute_difference_as_percent_of_the_mean_size": 17.0, "mean_absolute_difference_in_changes_between_members_as_percent_of_their_mean_size": 1.1}}}, {"quantity": "the barrier on the lowest free path found, in meV per formula unit", "methods_and_checks": ["DFT, from structures that the learned potential PET-MAD proposed. Each semilocal functional has its own relaxations, and any other method is a single point on those of r²SCAN+rVV10. A film is a bulk cell, strained from its own composition's stress-free wurtzite phase. A barrier is its top over the starting state, so it leaves out the larger climb from any lower structure on the way. On a free path the rows of atoms needn't reverse in step, so its barrier depends on the cell's size. The main method is r²SCAN+rVV10. The other methods have only the saddle that is highest in the main one. Barriers have no measured values. The nearest checks against measurements follow, for r²SCAN+rVV10. The steepest slope of a uniform reversal's energy against its polarisation, in stress-free cells, against alloy films' coercive fields: 4.0 times as large on 9 values (mark 50%). This missed our marks. In clamped AlScN it's 6 times. Films switch by nuclei and moving walls. That slope's relative changes, against those of coercive fields: the changes are 39% off; 12 of 14 go the right way. This met our marks."], "members": [{"member": "-3%", "r²SCAN+rVV10": 75.7, "r²SCAN": 71.5, "PBEsol": 72.4, "LDA": 76.4, "HSE06": 70.5}, {"member": "-2%", "r²SCAN+rVV10": 70.3, "r²SCAN": 67.6, "PBEsol": 67.0, "LDA": 69.9, "HSE06": 66.1}, {"member": "-1%", "r²SCAN+rVV10": 64.5, "r²SCAN": 62.7, "PBEsol": 60.5, "LDA": 62.3, "HSE06": 61.1}, {"member": "0%", "r²SCAN+rVV10": 57.1, "r²SCAN": 56.1, "PBEsol": 52.3, "LDA": 53.4, "HSE06": 54.2}, {"member": "1%", "r²SCAN+rVV10": 46.5, "r²SCAN": 46.1, "PBEsol": 41.8, "LDA": 42.0, "HSE06": 44.2}, {"member": "2%", "r²SCAN+rVV10": 39.6, "r²SCAN": 40.1, "PBEsol": 33.3, "LDA": 32.7, "HSE06": 37.6}, {"member": "3%", "note": "No value, for a reason that its own record gives."}], "agreement": {"margin": 2.0, "all methods": {"on_each_member's_sign": {"agree": 6, "disagree": 0}, "on_each_pair's_order": {"agree": 15, "disagree": 0}}, "r²SCAN against r²SCAN+rVV10": {"on_each_member's_sign": {"agree": 6, "disagree": 0}, "on_each_pair's_order": {"agree": 15, "disagree": 0}, "mean_difference": -1.6, "mean_absolute_difference_as_percent_of_the_mean_size": 3.0, "mean_absolute_difference_in_changes_between_members_as_percent_of_their_mean_size": 12.0}, "PBEsol against r²SCAN+rVV10": {"on_each_member's_sign": {"agree": 6, "disagree": 0}, "on_each_pair's_order": {"agree": 15, "disagree": 0}, "mean_difference": -4.4, "mean_absolute_difference_as_percent_of_the_mean_size": 7.5, "mean_absolute_difference_in_changes_between_members_as_percent_of_their_mean_size": 7.8}, "LDA against r²SCAN+rVV10": {"on_each_member's_sign": {"agree": 6, "disagree": 0}, "on_each_pair's_order": {"agree": 15, "disagree": 0}, "mean_difference": -2.83, "mean_absolute_difference_as_percent_of_the_mean_size": 5.2, "mean_absolute_difference_in_changes_between_members_as_percent_of_their_mean_size": 20.0}, "HSE06 against r²SCAN+rVV10": {"on_each_member's_sign": {"agree": 6, "disagree": 0}, "on_each_pair's_order": {"agree": 15, "disagree": 0}, "mean_difference": -3.33, "mean_absolute_difference_as_percent_of_the_mean_size": 5.7, "mean_absolute_difference_in_changes_between_members_as_percent_of_their_mean_size": 8.6}}}, {"quantity": "the polarisation that reverses by the layered hexagonal structure, in μC/cm²", "methods_and_checks": ["DFT, from structures that the learned potential PET-MAD proposed. Each semilocal functional has its own relaxations, and any other method is a single point on those of r²SCAN+rVV10. A film is a bulk cell, strained from its own composition's stress-free wurtzite phase. The nearest checks against measurements follow, for r²SCAN+rVV10. The polarisation, against the remanent one of AlScN, AlBN, AlYN, AlGdN, GaScN and ZnMgO films: 7% off on 15 values (mark 10%); the changes are 37% off; 6 of 6 go the right way. This met our marks."], "members": [{"member": "-3%", "r²SCAN+rVV10": 121.1, "r²SCAN": 121.2, "PBEsol": 120.0, "LDA": 121.2}, {"member": "-2%", "r²SCAN+rVV10": 114.8, "r²SCAN": 115.3, "PBEsol": 113.5, "LDA": 114.2}, {"member": "-1%", "r²SCAN+rVV10": 108.3, "r²SCAN": 108.9, "PBEsol": 106.5, "LDA": 107.0}, {"member": "0%", "r²SCAN+rVV10": 101.6, "r²SCAN": 102.4, "PBEsol": 99.1, "LDA": 99.4}, {"member": "1%", "r²SCAN+rVV10": 94.7, "r²SCAN": 95.7, "PBEsol": 91.2, "LDA": 91.0}, {"member": "2%", "note": "Its own record lists a doubt. In PBEsol, the reversed state of the route by the layered hexagonal structure had 1 of its 24 columns turn back. In LDA, the reversed state of the route by the layered hexagonal structure had 1 of its 24 columns turn back.", "r²SCAN+rVV10": 87.0, "r²SCAN": 88.6}, {"member": "3%", "note": "No value, as the reversed state had 1 of its 24 columns turn back."}], "agreement": {"margin": 0.3, "all methods": {"on_each_member's_sign": {"agree": 6, "disagree": 0}, "on_each_pair's_order": {"agree": 15, "disagree": 0}}, "r²SCAN against r²SCAN+rVV10": {"on_each_member's_sign": {"agree": 6, "disagree": 0}, "on_each_pair's_order": {"agree": 15, "disagree": 0}, "mean_difference": 0.767, "mean_absolute_difference_as_percent_of_the_mean_size": 0.7, "mean_absolute_difference_in_changes_between_members_as_percent_of_their_mean_size": 3.9}, "PBEsol against r²SCAN+rVV10": {"on_each_member's_sign": {"agree": 5, "disagree": 0}, "on_each_pair's_order": {"agree": 10, "disagree": 0}, "mean_difference": -2.04, "mean_absolute_difference_as_percent_of_the_mean_size": 1.9, "mean_absolute_difference_in_changes_between_members_as_percent_of_their_mean_size": 9.1}, "LDA against r²SCAN+rVV10": {"on_each_member's_sign": {"agree": 5, "disagree": 0}, "on_each_pair's_order": {"agree": 10, "disagree": 0}, "mean_difference": -1.54, "mean_absolute_difference_as_percent_of_the_mean_size": 1.5, "mean_absolute_difference_in_changes_between_members_as_percent_of_their_mean_size": 13.9}}}]}